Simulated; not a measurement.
{"property": "how strain changes a point defect's energies", "host": "θ-phase CuAl2", "formula": "CuAl2", "defect": "Ir on a site of Cu", "symbol": "Ir_Cu", "method": "Plane-wave PAW DFT, in a supercell of 96 sites with 6×6×6 k-points, Methfessel–Paxton smearing of 0.2 eV and the defect's own symmetry, at 0 K and without vibrations, dispersion or spin–orbit coupling. It started on that site and was rattled and relaxed, and no other site was searched. PBEsol relaxed the atoms to 0.005 eV/Å without strain, and to 0.01 at each strain of the series. r²SCAN and RPBE each moved the atoms again, without strain. Each method has its own lattice and elastic constants, and its cutoff's middle is 390 eV in PBEsol, 570 eV in r²SCAN and 390 eV in RPBE. Each relaxed cell was searched for lower electronic states of that symmetry. A strained one starts from the unstrained structure and magnetic order, so another form may come lower under strain. Dipoles come from the stress less the perfect supercell's, averaged over the defect's own symmetry.", "known_error": "On about 4×4×4 k-points the main method (PBEsol, or RPBE in Fe, Co and Ni) missed 63 measured volumes of solutes and vacancies in elemental metals by just over 25% of their mean size on average, with every clear sign right, which narrowly fails a mark that was set beforehand. It was worst in iron and for both vacancies that were checked, whose contractions came out about twice the measured ones. No compound was checked. The series' departures from straight lines depend on the k-mesh, and are unsure.", "definitions": "Strain and stress are positive in tension. The conventional cell's a lies along x and its b in the plane of x and y, and tensors are listed as xx, yy, zz, yz, xz and xy. The elastic dipole is minus the formation energy's slope in the strain, with the atoms' chemical potentials fixed. The relaxation volume is that energy's slope in the pressure, where 1 Å³ is 6.24 meV/GPa. It's the crystal's change of volume at a fixed number of sites. An atom's listed neighbours are only its nearest, and may leave out bonds that are over about a tenth longer. Under biaxial strain the crystal is a film on the named plane with a free face, and under uniaxial stress a bar along the named direction with free sides, both by linear elasticity.", "notes": ["In this host the slopes under biaxial strain or uniaxial stress may depend on the k-mesh. In three of eight repeats on a finer k-mesh in non-cubic metals, a single defect's slope under biaxial strain or uniaxial stress moved by 12 to 17%, while its volume held."], "host_crystal": {"space_group": "I4/mcm", "a_b_c_Å": {"PBEsol": [5.999, 5.999, 4.818], "r²SCAN": [6.0, 6.0, 4.801], "RPBE": [6.107, 6.107, 4.913]}, "volume_per_atom_Å3": {"PBEsol": 14.45, "r²SCAN": 14.4, "RPBE": 15.27}, "bulk_modulus_GPa": {"PBEsol": 109, "r²SCAN": 114, "RPBE": 94}, "elastic_constants_in_PBEsol_GPa": {"C11": 186, "C12": 78, "C13": 65, "C33": 194, "C44": 33, "C66": 54}}, "structure_in_PBEsol": {"point_group_within_0.04_Å": "422", "in_words": "One Ir has 2 Cu at 2.50 Å and 8 Al at 2.55 Å, and lies on a site of Cu, which in the perfect crystal has 10 neighbours at a mean 2.53 Å.", "nearest_atoms_Å": ["Ir 0.00 0.00 0.00", "Cu 0.00 0.00 2.50", "Cu 0.00 0.00 -2.50", "Al 2.05 -0.94 1.20", "Al 2.05 0.94 -1.20", "Al 0.94 2.05 1.20", "Al -2.05 0.94 1.20", "Al -0.94 -2.05 1.20", "Al 0.94 -2.05 -1.20", "Al -0.94 2.05 -1.20", "Al -2.05 -0.94 -1.20"]}, "Bader_charges_and_volumes_in_PBEsol": "Ir -3.97 e and 31.2 Å³; the perfect host's Al +0.90 e and 11.9 Å³; the perfect host's Cu -1.81 e and 19.5 Å³", "elastic_dipole_eV": {"PBEsol": [2.6, 2.6, 2.9, 0.0, 0.0, 0.0], "r²SCAN": [3.0, 3.0, 3.3, 0.0, 0.0, 0.0], "RPBE": [1.9, 1.9, 2.2, 0.0, 0.0, 0.0]}, "relaxation_volume_Å3": {"PBEsol": 4.0, "r²SCAN": 4.4, "RPBE": 3.4}, "slopes_of_the_formation_energy": {"meV_per_%_of_biaxial_strain": {"(0 0 1)": {"PBEsol": -33, "r²SCAN": -39, "RPBE": -25}}, "meV_per_%_of_strain_under_uniaxial_stress": {"[1 0 0]": {"PBEsol": -11, "r²SCAN": -12, "RPBE": -8}}}, "agreement_of_the_methods": "Each of the defect's volumes and slopes has 3 methods. Of the 3 that aren't close to zero, they agree on every sign, and their range is a median 35% of the largest size.", "series_in_PBEsol": {"hydrostatic_pressure": {"volume_change_%": [-1.5, 0.0, 1.5], "pressure_GPa": [1.69, 0.0, -1.58], "defect": {"change_in_formation_energy_meV": [43, 0, -38], "mean_distance_from_Ir_to_its_2_nearest_Cu_Å": [2.49, 2.502, 2.515]}}, "biaxial_strain_on_(0 0 1)": {"strain_%": [-2.0, -1.0, 0.0, 1.0, 2.0], "stress_GPa": [-4.53, -2.26, 0.0, 2.13, 4.16], "volume_change_per_unit_strain": 1.33, "defect": {"change_in_formation_energy_meV": [78, 35, 0, -32, -61], "mean_distance_from_Ir_to_its_2_nearest_Cu_Å": [2.528, 2.516, 2.502, 2.488, 2.473]}}, "uniaxial_stress_along_[1 0 0]": {"strain_%": [-1.0, 0.0, 1.0], "stress_GPa": [-1.43, 0.0, 1.45], "volume_change_per_unit_strain": 0.44, "defect": {"change_in_formation_energy_meV": [12, 0, -11], "mean_distance_from_Ir_to_its_2_nearest_Cu_Å": [2.506, 2.502, 2.498]}}}, "run_times": ["PBEsol relaxation, in the DFT code (96 atoms): 23 s on 32 vCPUs (AMD EPYC 9755).", "PBEsol relaxation and search for lower states of the perfect supercell, in the DFT code (96 atoms): 37 s on 32 vCPUs (AMD EPYC).", "PBEsol relaxation and search for lower states, in the DFT code (96 atoms): 123 s on 32 vCPUs (AMD EPYC).", "PBEsol relaxations and searches for lower states under strain of the perfect supercell, in the DFT code, 3 runs (96 atoms): 70 to 139 s each on 32 vCPUs (AMD EPYC).", "PBEsol relaxations and searches for lower states under strain, in the DFT code, 3 runs (96 atoms): 269 to 483 s each on 32 vCPUs (AMD EPYC, AMD EPYC 9755).", "r²SCAN relaxation and search for lower states of the perfect supercell, in the DFT code (96 atoms): 87 s on 32 vCPUs (AMD EPYC).", "r²SCAN relaxation and search for lower states, in the DFT code (96 atoms): 647 s on 32 vCPUs (AMD EPYC 9755).", "RPBE relaxation and search for lower states of the perfect supercell, in the DFT code (96 atoms): 33 s on 32 vCPUs (AMD EPYC).", "RPBE relaxation and search for lower states, in the DFT code (96 atoms): 292 s on 32 vCPUs (AMD EPYC 9755)."]}